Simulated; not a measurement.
{"formula": "Sr2ReO3N", "space_group": "Cmcm", "property": "electric field gradients and quadrupole couplings", "method": {"name": "r²SCAN", "program": "dft", "known_error": "In our tests on 74 crystals, none a known magnet or with a U, 83 quadrupole couplings lay typically 10% from the measured ones, but small ones can be far off, and in four salts with nearly degenerate d orbitals Fe's Mössbauer splittings were mostly 1.6 to 3 times too large."}, "notes": ["The gradients are for atoms at rest. Vzz is the tensor's principal value of largest size. A coupling is the size of eQVzz/h, for the isotope's tabulated quadrupole moment Q (Stone, IAEA, INDC(NDS)-0833, 2021). A site's number counts its element's sites in the structure's order. The gradients are calculated with harder PAW data than usual, which can change the gradients at elements other than Re by about a tenth.", "Spin–orbit coupling is left out, which can move the gradients at and beside Re. In our tests it moved some heavy elements' by next to nothing, and Bi's in Bi₂Se₃ by over half.", "The gradients are those of the magnetic state, whose order, uneven filling of the orbitals or slight distortion can give a site a gradient or an asymmetry that the structure's symmetry forbids. Where it makes a site's atoms differ, the largest is given. An NQR line leaves out the hyperfine field of that order, which would split it.", "The remaining notes are on the crystal's structure and ground state.", "Without a U, r²SCAN can turn an insulating oxide or halide with moments into a metal."], "caution": "Some of these results are doubtful; see the notes after them.", "structure": {"cell": {"a": 12.852, "b": 5.514, "c": 5.475}, "sites": [["Sr", "8g", 0.1479, 0.234, 0.25], ["Re", "4c", 0, 0.7249, 0.25], ["O", "4a", 0, 0, 0], ["O", "8g", 0.1617, 0.757, 0.25], ["N", "4b", 0, 0.5, 0]], "relaxed_in": "r²SCAN", "starting_structure": "a guess, made by putting other elements into another crystal's structure, and relaxing or resizing it with learned potentials"}, "values": {"sites": {"Sr": {"Vzz_1e21_V_per_m2": -4.01, "asymmetry": 0.03, "isotope": "87Sr", "quadrupole_coupling_size_MHz": 29.6, "highest_NQR_line_MHz": 4.93}, "Re": {"Vzz_1e21_V_per_m2": 19.2, "asymmetry": 0.4, "Vzz_axis": "along a", "isotope": "187Re", "quadrupole_coupling_size_MHz": 901, "highest_NQR_line_MHz": 262}, "O1": {"Vzz_1e21_V_per_m2": 5.13, "asymmetry": 0.27, "isotope": "17O", "quadrupole_coupling_size_MHz": 3.17, "highest_NQR_line_MHz": 0.939}, "O2": {"Vzz_1e21_V_per_m2": 5.36, "asymmetry": 0.02, "isotope": "17O", "quadrupole_coupling_size_MHz": 3.32, "highest_NQR_line_MHz": 0.996}, "N": {"Vzz_1e21_V_per_m2": -3.13, "asymmetry": 0.95, "isotope": "14N", "quadrupole_coupling_size_MHz": 1.55, "highest_NQR_line_MHz": 1.53}}}, "ground_state": {"method": "r²SCAN", "program": "dft", "energy_above_hull_meV_per_atom": 0, "magnetic_order": "ferromagnetic", "kind_of_order_is_decided_in_this_method": false}, "notes_on_the_results": {"notes": ["By Löwdin's projections, Re's d orbitals hold 5.11 electrons, and dxy + dx²−y² − (dxz + dyz)/2 − dz² is −0.11, with z along the axis of Vzz. These counts move charge from anions to cations, so they compare only between sites with like neighbours, and to about 0.03 electron. A positive imbalance makes Vzz more positive, but uneven p orbitals, which aren't counted, often outweigh it.", "At Sr, O1, O2 and N, a coarser mesh of k-points may change the gradient by up to a quarter, or by 0.04 × 10²¹ V/m² where it is small.", "Where the asymmetry is near 1, Vzz's sign and axis say little.", "The remaining notes are on the crystal's structure and ground state.", "The magnetic order is undecided, since the lowest states are too close to rank with confidence. DFT often gives a metal weak moments that the real one lacks, so this one's may not be real."]}, "run_times": {"this_property": ["r²SCAN single point with electric field gradients, 2 runs (14 atoms, spin-polarised, 800 eV cutoff): 71 s (972 k-points) and 75 s (504 k-points) on 16 vCPUs.", "r²SCAN single point (14 atoms, 576 k-points, spin-polarised): 42 s on 16 vCPUs (Intel Xeon).", "Together these used 50 vCPU-minutes."]}}